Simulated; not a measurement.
{"formula": "Rb2LiSbBr6", "space_group": "Fm-3m", "property": "electric field gradients and quadrupole couplings", "method": {"name": "r²SCAN+rVV10", "program": "dft", "known_error": "In our tests on 74 crystals, 83 quadrupole couplings of various elements lay typically 10% from the measured ones, and within 25% four times in five, though small ones can be far off."}, "notes": ["The gradients are for atoms at rest. Vzz is the tensor's principal value of largest size. A coupling is the size of eQVzz/h, for the isotope's tabulated quadrupole moment Q (Stone, IAEA, INDC(NDS)-0833, 2021).", "Spin–orbit coupling is left out, which can move the gradients at and beside Sb. In our tests it moved some heavy elements' by next to nothing, and Bi's in Bi₂Se₃ by over half.", "The remaining notes are on the crystal's structure and ground state.", "The gap of a halide in r²SCAN+rVV10 is typically 25 to 35% too narrow, by our tests."], "structure": {"cell": {"a": 10.886}, "sites": [["Rb", "8c", 0.25, 0.25, 0.25], ["Li", "4a", 0, 0, 0], ["Sb", "4b", 0.5, 0.5, 0.5], ["Br", "24e", 0.2452, 0, 0]], "relaxed_in": "r²SCAN+rVV10", "starting_structure": "a calculated one from the Alexandria database"}, "values": {"sites": {"Rb": {"Vzz_1e21_V_per_m2": 0.0}, "Li": {"Vzz_1e21_V_per_m2": 0.0}, "Sb": {"Vzz_1e21_V_per_m2": 0.0}, "Br": {"Vzz_1e21_V_per_m2": 24.5, "asymmetry": 0.0, "Vzz_axis": "along ⟨100⟩ (along its bonds to Li and Sb)", "isotope": "79Br", "quadrupole_coupling_size_MHz": 183, "highest_NQR_line_MHz": 91.5}}}, "ground_state": {"method": "r²SCAN+rVV10", "program": "dft", "energy_above_hull_meV_per_atom": 27, "magnetic_order": "none"}, "notes_on_the_results": {"notes": ["Among the atoms of Br, Vzz lies along 3 different directions.", "By Löwdin's projections, Br's p orbital along the axis of Vzz holds 1.68 electrons, and the two across it 1.94 each on average. These counts move charge from anions to cations, so they compare only between sites with like neighbours, and to about 0.03 electron. In our tests such counts followed large changes of a gradient, but not always those of about 10%."]}, "run_times": {"this_property": ["r²SCAN+rVV10 single point with electric field gradients (10 atoms, 5×5×5 k-mesh): 17 s on 4 vCPUs (Intel Xeon).", "r²SCAN+rVV10 single point (10 atoms, 5×5×5 k-mesh): 25 s on 4 vCPUs (Intel Xeon).", "Together these used 2.8 vCPU-minutes."]}}